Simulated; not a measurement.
{"molecule": "Al(NH2)", "what": "The cross section and rate for the ionisation of amidoaluminium by electrons, with its polarisability, in the gas", "formula": "H2AlN", "ligands": {"NH2": "amido"}, "about": "Each species is calculated as one molecule in vacuum, in its lowest form found. Molecules are chosen to fill series, and some have never been made.", "series": ["The ions of M(NH2), in the gas", "The ions of AlX, in the gas", "The ions of AlHₙ(NH2), in the gas", "The ions of AlMeₙ(NH2), in the gas", "The ions of AlFₙ(NH2), in the gas", "The ions of AlClₙ(NH2), in the gas", "The ions of Al(NH2)ₙ, in the gas"], "method": {"structure": "The lowest form found of the neutral, a singlet, from starts that the learned potential OrbMol-v2 proposed. It was relaxed in ωB97X-D3(BJ), in PySCF.", "cross_section": "The binary-encounter-Bethe (BEB) model of Kim and Rudd (Phys. Rev. A 50, 3954), a formula with no fitted constant, on the binding and kinetic energies of Hartree–Fock orbitals from PySCF 2.15.1. Those are in def2-TZVP. The level with the largest share (96%) of the orbital that ωB97X-D3(BJ)'s ion lacks is moved to ωB97M-V's vertical ionisation energy, as is any that lies above that, and the others keep Hartree–Fock's energies, which are often too deep. The rates depend strongly on those levels, so they're rougher than the peak. It's the total over all the ions that a collision gives, but leaves out excitation followed by autoionisation. Orbitals of like energies are listed together. Atoms beyond Ne have that basis uncontracted, and SBKJC core potentials, after Huo and Kim (Chem. Phys. Lett. 319, 576). Ionisation from those cores is left out.", "on_G₀W₀'s_levels": "The same sum, on ωB97X-D3(BJ)'s orbitals in that basis, with their binding energies from PySCF's G₀W₀ (density-fitted, by analytic continuation), and with no level moved. Each estimates a band of the photoelectron spectrum, without spin–orbit coupling, though beyond about 20 eV a real band often breaks up into satellites. Levels that DFT puts deeper than 40 eV only keep DFT's energies, and are marked so. A level's make-up is Löwdin's, in the free atoms' orbitals.", "dipole_and_polarisability": "ωB97M-V without its VV10 term, in PySCF, with all electrons in x2c-TZVPPall and diffuse functions. The polarisability is the electronic part alone, from the dipole in small static fields."}, "checks_against_measurements": ["On 13 measured peak cross sections of main-group molecules (etchants, CO2 and halides of Si, Ga, Ge and Sn), BEB on Hartree–Fock's levels is off by a mean of 1.54 Å² (20.6%), and it misses the limits that were set beforehand (20% in values, 50% in their differences, and 85% of those with the right sign). Its mean signed error is -9.8%, and its largest is 3.71 Å². Its differences between related molecules are 38% off, and 10 of the 11 that are clearly not zero have the right sign. On those 13, BEB on G₀W₀'s levels is off by 22.7%, and misses the limits too. On 7 more (alcohols, oxides of nitrogen and C2H2), which are too few to judge, the two are off by 12.5% and 20.6%, or 16.1% and 19.5% with a rough value for SiMe4.", "The rates, and the cross sections away from the peak, aren't checked.", "On 240 measured photoelectron bands up to 20 eV, of 50 small closed-shell molecules with no metal (matched in order), G₀W₀ is off by a mean of 0.24 eV (1.6%) and at most 1.0 eV, which passes the limit of 3% that was set beforehand. On 58 measured first bands of closed shells, many with heavy atoms, G₀W₀ is off by a mean of 0.15 eV (1.3%) and at most 0.5 eV, which passes the limit of 3% that was set beforehand. Radicals' aren't checked.", "On 16 measured polarisabilities (of hydrides, halides, three metallocenes and OsO4), ωB97M-V is off by a mean of 0.31 Å³ (3.6%), which passes the limit of 6% that was set beforehand, as do its trends. It had no case like this one, so this counts as unchecked."], "vertical_ionisation_energy_eV": {"ωB97M-V": 8.55, "PBE0-D3(BJ)": 8.41, "r²SCAN-D4": 8.27, "B2GP-PLYP-D3(BJ)": 8.41, "CCSD(T)": 8.54}, "Hartree–Fock_orbitals_[binding_eV,kinetic_eV,electrons]": [[8.1, 11.0, 2, "moved to the ionisation energy"], [10.7, 36.5, 2], [15.8, 33.3, 2], [17.1, 34.5, 2], [30.0, 48.9, 2], [422.3, 601.9, 2]], "BEB_cross_section_Å²": {"10 eV": 0.486, "12 eV": 1.25, "15 eV": 2.28, "20 eV": 3.7, "30 eV": 5.31, "50 eV": 6.24, "70 eV": 6.19, "100 eV": 5.73, "200 eV": 4.27, "500 eV": 2.4, "1000 eV": 1.43}, "its_peak": {"eV": 57, "Å²": 6.27}, "BEB_rate_coefficient_for_Maxwellian_electrons_m³_per_s": {"kT = 2 eV": {"value": 5.7e-16, "with_the_methods'_highest_and_lowest_ionisation_energies": [5.7e-16, 6.9e-16]}, "kT = 3 eV": {"value": 3.3e-15, "with_the_methods'_highest_and_lowest_ionisation_energies": [3.3e-15, 3.8e-15]}, "kT = 5 eV": {"value": 1.5e-14, "with_the_methods'_highest_and_lowest_ionisation_energies": [1.5e-14, 1.7e-14]}, "kT = 10 eV": {"value": 6e-14, "with_the_methods'_highest_and_lowest_ionisation_energies": [6e-14, 6.3e-14]}}, "on_G₀W₀'s_levels": {"G₀W₀_levels_[binding_eV,kinetic_eV,electrons,make-up]": [[8.5, 13.3, 2, "66% Al 3s"], [9.9, 37.0, 2, "90% N 2p"], [14.7, 32.3, 2, "70% N 2p"], [16.2, 35.2, 2, "65% N 2p, 32% H 1s"], [26.0, 49.6, 2, "62% N 2s, 28% H 1s"], [391.0, 601.4, 2, "100% N 1s", "DFT's"]], "BEB_cross_section_Å²": {"10 eV": 0.471, "12 eV": 1.31, "15 eV": 2.37, "20 eV": 3.91, "30 eV": 5.64, "50 eV": 6.64, "70 eV": 6.59, "100 eV": 6.1, "200 eV": 4.55, "500 eV": 2.55, "1000 eV": 1.52}, "its_peak": {"eV": 57, "Å²": 6.68}, "BEB_rate_coefficient_for_Maxwellian_electrons_m³_per_s": {"kT = 2 eV": 6e-16, "kT = 3 eV": 3.5e-15, "kT = 5 eV": 1.6e-14, "kT = 10 eV": 6.3e-14}, "agreement": "Its first level, at 8.52 eV, is within 1% of ωB97M-V's vertical ionisation energy. Its peak is 6% above that on Hartree–Fock's levels, and its rate at kT = 3 eV is 5% above theirs."}, "in_ωB97M-V": {"dipole_moment_D": 1.0, "mean_polarisability_Å³": 7.92}, "atoms_in_ωB97X-D3(BJ)_Å": "Al 0.000 0.000 0.000; N -0.979 0.064 -1.506; H -1.988 0.019 -1.553; H -0.611 0.152 -2.445", "run_times": ["ωB97X-D3(BJ) relaxations of a neutral species, with its vibrations, and its single points in four functionals and with spin–orbit coupling, and its ions at that structure, its Hartree–Fock orbitals and its dipole in small fields, in PySCF (4 atoms): 71 s on 4 vCPUs (AMD EPYC).", "ωB97X-D3(BJ) single points of a neutral and its cation, with the neutral's Hartree–Fock orbitals and G0W0 levels, in PySCF (4 atoms): 21 s on 4 vCPUs (Intel Xeon)."]}